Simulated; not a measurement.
{"formula": "CuMoO4", "space_group": "Cmcm", "property": "effective masses", "method": {"name": "r²SCAN without spin–orbit coupling or phonons, as the bare bands' conductivity masses, averaged over each edge's carriers at 300 K", "program": "The DFT code and BoltzTraP2 26.3.1"}, "notes": ["A carrier's mass is the harmonic mean over directions.", "The distance to the next band is the least at one k-point, among the states within 0.1 eV of the edge.", "The masses are averaged over magnetic domains.", "The moments are held in their order, which a real crystal may have lost at 300 K. Another order, even of nearly the same energy, can halve or double a heavy mass.", "Values are capped at 50 mₑ. A heavier mass is only rough, and the interpolation's noise can make it far too light.", "The remaining notes are on the crystal's structure and ground state.", "r²SCAN can choose the wrong magnetic order, or give one to a crystal that really has none."], "caution": "Some of these results are doubtful; see the notes after them.", "structure": {"cell": {"a": 5.631, "b": 9.238, "c": 5.889}, "sites": [["Cu", "4a", 0, 0, 0], ["Mo", "4c", 0, 0.3624, 0.25], ["O", "8f", 0, 0.2532, 0.0155], ["O", "8g", 0.2323, 0.9792, 0.25]], "relaxed_in": "r²SCAN", "starting_structure": "a calculated one from the Open Quantum Materials Database"}, "values": {"electron_mass_mₑ": 24, "electron_masses_by_direction_mₑ": {"along c": 14, "along a": 20, "along b": "over 50"}, "electron_density_of_states_mass_mₑ": 19, "effective_density_of_conduction_states_at_300_K_per_cm3": 2.1e+21, "distance_to_the_next_conduction_band_of_its_spin_eV": 0.05, "hole_mass_mₑ": "over 50", "hole_masses_by_direction_mₑ": {"along b": 47, "along c": 48, "along a": "over 50"}, "hole_density_of_states_mass_mₑ": 17, "effective_density_of_valence_states_at_300_K_per_cm3": 1.8e+21, "distance_to_the_next_valence_band_of_its_spin_eV": 0.22}, "ground_state": {"method": "r²SCAN", "program": "dft", "energy_above_hull_meV_per_atom": 44, "magnetic_order": "antiferromagnetic"}, "notes_on_the_results": {"notes": ["Electrons: 14.5 mₑ along c, 20.4 along a and 140 along b, with a harmonic mean of 24.0. Their density-of-states mass, with all bands and valleys, is 19.3 mₑ. At the edge's own wavevector, the next band of its spin lies 0.05 eV higher. Among the states within 0.1 eV of the edge, that vertical distance is no smaller.", "Holes: 47.0 mₑ along b, 47.7 along c and 100 along a, with a harmonic mean of 57. Their density-of-states mass, with all bands and valleys, is 17.3 mₑ. At the edge's own wavevector, the next band of its spin lies 0.27 eV lower. Among the states within 0.1 eV of the edge, that vertical distance falls to about 0.22 eV.", "HSE06 puts a band edge in another valley, so the masses may differ from these.", "The gap of these bands, 1.11 eV, is well under HSE06's, 3.67, but HSE06 can overstate the gaps of such compounds, so either may be the nearer.", "The magnetic cell is twice as large as the crystal's primitive cell. That folds the bands, so the next band can be the same one, brought from another wavevector.", "The remaining notes are on the crystal's structure and ground state.", "Started from a learned potential's guess instead, DFT relaxes the crystal into another form, with space group Cmcm and 13.01 Å³ per atom, which is 9 meV per atom lower.", "The crystal lies 44 meV per atom above another structure of this formula, a measured one (COD 1535336) in space group P-1.", "Without a U, the gap in r²SCAN of a compound with moments on an open d shell can be several times too narrow."], "on_the_method": {"known_error": "We have no test on magnets or on bands as narrow as its electrons' and holes', whose masses depend strongly on the functional, and whose real carriers often hop as small polarons."}}, "run_times": {"this_property": ["r²SCAN single point with band energies, 5 runs (24 atoms, 144 k-points, spin-polarised): from 38 s (bands at 1 k-point) to 2.6 min (bands at 320 k-points) on 16 vCPUs (AMD EPYC), summing to 8.6 min.", "BoltzTraP2, band interpolation and Boltzmann transport (24 atoms, 8 bands, 314 irreducible k-points): 4 s on 4 vCPUs (AMD EPYC).", "Together these used 2.3 vCPU-hours."]}}